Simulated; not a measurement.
{"formula": "C9H16N2O4S", "space_group": "P2_1", "property": "relaxed structure and formation energy", "method": {"name": "r²SCAN+rVV10", "program": "dft", "known_error": "On molecular and organic crystals with hydrogen in our tests, none with a Hubbard U, it put 14 formation energies 0.1 eV per atom below their measured enthalpies, and made volumes 5% too small, on average. Its competing phases and elements may have used any of our builds. Put on one zero, their energies agreed within 0.13 meV per atom in nine of ten, but about one magnetic run in fifty ended in another state."}, "notes": ["The hull is built from a list of measured and predicted phases of these elements, in the same method. Most of those were relaxed by a learned potential and then loosely by DFT, which in a few left the potential's cell as it was.", "The formation energy leaves out zero-point energy, which matters with so much hydrogen, and in our tests those of compounds rich in N–H bonds lay 0.06 to 0.19 eV per atom below their measured enthalpies.", "The cohesive energy is relative to free atoms, and not to free molecules.", "An organic compound can lie far above the hull and still keep, since its bonds change only over high barriers.", "The groups are judged by their atoms' distances, and leave out bonds to metals.", "A label such as C1 counts that element's sites, in the structure's order.", "The formation energy is relative to graphite, H₂ molecules, O₂ molecules, N₂ molecules and orthorhombic S₈.", "Our list of phases has no other structure of this formula, so none was compared.", "In a crystal of molecules, the gap in r²SCAN+rVV10 was typically 35 to 45% narrower than by G₀W₀ in our tests."], "structure": {"cell": {"a": 5.327, "b": 9.46, "c": 10.517, "beta": 91.77}, "sites": [["C", "2a", 0.0003, 0, 0.2596], ["C", "2a", 0.1923, 0.9409, 0.5362], ["C", "2a", 0.2582, 0.1923, 0.8679], ["C", "2a", 0.2684, 0.9569, 0.2964], ["C", "2a", 0.3013, 0.0675, 0.7799], ["C", "2a", 0.3319, 0.1653, 0.443], ["C", "2a", 0.3528, 0.16, 0.0036], ["C", "2a", 0.3468, 0.0041, 0.4303], ["C", "2a", 0.3599, 0.6587, 0.9866], ["H", "2a", 0.0342, 0.612, 0.7215], ["H", "2a", 0.0096, 0.8998, 0.5041], ["H", "2a", 0.0412, 0.4824, 0.8413], ["H", "2a", 0.0567, 0.2128, 0.8712], ["H", "2a", 0.0516, 0.2642, 0.0837], ["H", "2a", 0.1351, 0.4389, 0.6873], ["H", "2a", 0.2333, 0.9687, 0.8208], ["H", "2a", 0.2797, 0.0572, 0.0316], ["H", "2a", 0.2896, 0.8423, 0.2895], ["H", "2a", 0.3029, 0.3698, 0.0646], ["H", "2a", 0.3129, 0.2515, 0.1828], ["H", "2a", 0.2931, 0.8613, 0.5927], ["H", "2a", 0.3506, 0.2872, 0.8329], ["H", "2a", 0.402, 0.004, 0.2316], ["H", "2a", 0.4555, 0.4771, 0.5505], ["H", "2a", 0.4972, 0.0544, 0.7544], ["O", "2a", 0.1364, 0.6064, 0.341], ["O", "2a", 0.2561, 0.7676, 0.9402], ["O", "2a", 0.252, 0.5517, 0.0286], ["O", "2a", 0.3956, 0.245, 0.357], ["N", "2a", 0.2487, 0.2137, 0.5564], ["N", "2a", 0.2503, 0.2681, 0.0902], ["S", "2a", 0.1281, 0.0892, 0.6344]], "relaxed_in": "r²SCAN+rVV10", "before_relaxation": {"source": "a measured one from the Crystallography Open Database", "space_group": "P2_1", "cell": {"a": 5.389, "b": 9.747, "c": 10.545, "beta": 92.24}, "sites": [["C", "2a", 0.0077, 0, 0.2669], ["C", "2a", 0.2065, 0.9466, 0.5442], ["C", "2a", 0.2573, 0.1998, 0.8698], ["C", "2a", 0.271, 0.9608, 0.3042], ["C", "2a", 0.3077, 0.0776, 0.7844], ["C", "2a", 0.3247, 0.1657, 0.4471], ["C", "2a", 0.3494, 0.1736, 0.0067], ["C", "2a", 0.3512, 0.0095, 0.4374], ["C", "2a", 0.3645, 0.6698, 0.9808], ["H", "2a", 0.0273, 0.5916, 0.7122], ["H", "2a", 0.0389, 0.9105, 0.5137], ["H", "2a", 0.0571, 0.5005, 0.8212], ["H", "2a", 0.0839, 0.2159, 0.8665], ["H", "2a", 0.094, 0.2777, 0.079], ["H", "2a", 0.0989, 0.4621, 0.6942], ["H", "2a", 0.259, 0.9964, 0.8263], ["H", "2a", 0.2827, 0.0908, 0.0324], ["H", "2a", 0.2874, 0.8635, 0.3074], ["H", "2a", 0.2878, 0.368, 0.0657], ["H", "2a", 0.3048, 0.2737, 0.1722], ["H", "2a", 0.3216, 0.8816, 0.5938], ["H", "2a", 0.3239, 0.2867, 0.8368], ["H", "2a", 0.3812, 0.0003, 0.2482], ["H", "2a", 0.4704, 0.4842, 0.5483], ["H", "2a", 0.4935, 0.0804, 0.7627], ["O", "2a", 0.1288, 0.5993, 0.3357], ["O", "2a", 0.2606, 0.7757, 0.9371], ["O", "2a", 0.2628, 0.5637, 0.0183], ["O", "2a", 0.3845, 0.2431, 0.3616], ["N", "2a", 0.2347, 0.2133, 0.5588], ["N", "2a", 0.2484, 0.2829, 0.0892], ["S", "2a", 0.1314, 0.0904, 0.6386]]}}, "values": {"formation_energy_eV_per_atom": -0.357, "energy_above_hull_meV_per_atom": 172, "cohesive_energy_eV_per_atom": 4.45, "band_gap_eV": 4.97, "gap_is_direct": false, "least_direct_gap_eV": 5.02, "density_g_per_cm3": 1.56, "volume_Å3_per_atom": 8.28, "magnetic_order": "none", "covalent_groups_of_non_metals_per_formula_unit": {"C9H16N2O4S": 1}, "dimensions_of_bonding": 0, "is_polar": true, "nearest_neighbours_Å": {"H–N": 1.03, "C–H": 1.09, "C–O": 1.23, "C–N": 1.36, "O–S": 1.45}, "neighbours": {"C1": "3 H at 1.09 Å and 1 C at 1.52 Å", "C2 and C5": "2 H at 1.09 Å (109 to 110° apart), 1 C at 1.52 to 1.53 Å and 1 S at 1.77 to 1.78 Å (C–C–S 103 to 111°)", "C3 and C4": "2 H at 1.09 Å (107 to 109° apart) and 2 C at 1.52 to 1.53 Å (C–C–C 111 to 113°)", "C6": "1 O at 1.23 Å, 1 N at 1.36 Å (O–C–N 123°) and 1 C at 1.53 Å", "C7": "1 H at 1.09 Å, 1 N at 1.48 Å and 2 C at 1.53 Å", "C8": "1 H at 1.10 Å and 3 C (1 at 1.52 and 2 at 1.53 Å)", "C9": "2 O at 1.25 and 1.26 Å (127° apart) and 1 C at 1.53 Å", "H1, H2, H3, H4, H6, H7, H8, H9, H12, H13, H14, H15 and H16": "1 C at 1.09 to 1.10 Å", "H5": "1 N at 1.06 Å, facing 1 O at 1.65 Å (N–H···O 174°)", "H10 and H11": "1 N at 1.03 to 1.04 Å, facing 1 O at 1.78 to 1.87 Å (N–H···O 155 to 171°)", "O1": "1 S at 1.45 Å", "O2, O3 and O4": "1 C at 1.23 to 1.26 Å", "N1": "1 C at 1.36 Å and 1 S at 1.58 Å (C–N–S 111°)", "N2": "3 H (1 at 1.03, 1 at 1.04 and 1 at 1.06 Å) and 1 C at 1.48 Å", "S": "1 O at 1.45 Å, 1 N at 1.58 Å (O–S–N 115°) and 2 C at 1.77 and 1.78 Å"}, "lowest_mixture_of_other_formulas": [{"formula": "H2O", "space_group": "R-3", "share_of_atoms": 0.375, "formation_energy_eV_per_atom": -1.067, "structure_is_from": "the Materials Project"}, {"formula": "(NH4)2S", "space_group": "Fm-3m", "share_of_atoms": 0.344, "formation_energy_eV_per_atom": -0.377, "structure_is_from": "OQMD"}, {"formula": "C", "share_of_atoms": 0.281}], "energy_above_that_mixture_meV_per_atom": 172}, "measured": ["Measured at 298 K: a = 5.389 Å, b = 9.747 Å, c = 10.545 Å and β = 92.24° (Tokutake et al., Acta Crystallographica C, 1999; COD 2008939). The relaxed volume is 4.3% smaller. In the measured cell, the relaxed fractional coordinates put every atom but H within 0.15 Å of its measured place, and every H within 0.28 Å. A measured place of H is often rough, above all where it was found with X-rays, which hardly see H and put it too near the atom that it is bonded to."], "notes_on_the_results": {"notes": ["DFT reaches this structure both by itself and after a learned potential has taken the relaxation's first steps. No distortion of lower symmetry was looked for, except any that an order of spins or orbitals brings, so the crystal may be unstable against one.", "The strongest bonds, judged by their lengths, form separate C₉H₁₆O₄N₂S groups, and the shortest contact between those is H–O at 1.65 Å. Between atoms other than H it is O–N at 2.71 Å.", "No moments survive from a start with parallel spins.", "The band gap is indirect, from a point near k = (0.33, 0, 0.4) to the zone-boundary point k = (0, 0, 0.5). The least direct gap lies at a point near k = (0.28, 0, 0.32). Here k is in the reciprocal axes of the conventional cell."]}, "run_times": {"relaxation_and_ground_state": ["The learned potential PET-MAD, first guess at the structure, which DFT may not use (64 atoms): 36 s on 4 vCPUs (AMD EPYC).", "r²SCAN+rVV10 single point, 2 runs (64 atoms, 20 k-points, spin-polarised): 17 to 18 s each on 16 vCPUs (AMD EPYC).", "r²SCAN+rVV10 relaxation, 3 runs (64 atoms): from 18 s (72 k-points, 2 steps) to 43 s (20 k-points, 12 steps) on 16 vCPUs, summing to 89 s.", "r²SCAN+rVV10 single point with band energies, 3 runs (64 atoms, 20 k-points): from 16 s (bands at 20 k-points) to 29 s (bands at 41 k-points) on 16 vCPUs (AMD EPYC), summing to 68 s.", "Together these used 54 vCPU-minutes."]}}